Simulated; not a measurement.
{"formula": "Sr4AsI5", "space_group": "C2/m", "property": "electric field gradients and quadrupole couplings", "method": {"name": "r²SCAN+rVV10", "program": "dft", "known_error": "In our tests on 74 crystals, 83 quadrupole couplings of various elements lay typically 10% from the measured ones, and within 25% four times in five, though small ones can be far off."}, "notes": ["The gradients are for atoms at rest. Vzz is the tensor's principal value of largest size. A coupling is the size of eQVzz/h, for the isotope's tabulated quadrupole moment Q (Stone, IAEA, INDC(NDS)-0833, 2021). A site's number counts its element's sites in the structure's order.", "Spin–orbit coupling is left out, which can move the gradients at and beside I. In our tests it moved some heavy elements' by next to nothing, and Bi's in Bi₂Se₃ by over half.", "The remaining notes are on the crystal's structure and ground state.", "The gap of a halide in r²SCAN+rVV10 is typically 25 to 35% too narrow, by our tests."], "caution": "Some of these results are doubtful; see the notes after them.", "structure": {"cell": {"a": 20.188, "b": 4.631, "c": 9.093, "beta": 104.93}, "sites": [["Sr", "4i", 0.1575, 0, 0.0935], ["Sr", "4i", 0.4973, 0, 0.7695], ["As", "2a", 0, 0, 0], ["I", "2c", 0, 0, 0.5], ["I", "4i", 0.3308, 0, 0.1638], ["I", "4i", 0.329, 0, 0.6499]], "relaxed_in": "r²SCAN+rVV10", "starting_structure": "a calculated one from the Alexandria database"}, "values": {"sites": {"Sr1": {"Vzz_1e21_V_per_m2": -2.19, "asymmetry": 0.02, "isotope": "87Sr", "quadrupole_coupling_size_MHz": 16.2, "highest_NQR_line_MHz": 2.69}, "Sr2": {"Vzz_1e21_V_per_m2": 3.18, "asymmetry": 0.67, "isotope": "87Sr", "quadrupole_coupling_size_MHz": 23.5, "highest_NQR_line_MHz": 3.77}, "As": {"Vzz_1e21_V_per_m2": 0.76, "asymmetry": 0.9, "isotope": "75As", "quadrupole_coupling_size_MHz": 5.74, "highest_NQR_line_MHz": 3.23}, "I1": {"Vzz_1e21_V_per_m2": -16.0, "asymmetry": 0.23, "Vzz_axis": "at 89° to its shortest bond (to Sr)", "isotope": "127I", "quadrupole_coupling_size_MHz": 267, "highest_NQR_line_MHz": 79.2}, "I2": {"Vzz_1e21_V_per_m2": 6.9, "asymmetry": 0.02, "Vzz_axis": "along a (towards a neighbouring Sr)", "isotope": "127I", "quadrupole_coupling_size_MHz": 115, "highest_NQR_line_MHz": 34.4}, "I3": {"Vzz_1e21_V_per_m2": 1.84, "asymmetry": 0.0, "Vzz_axis": "at 47° to its shortest bond (to Sr)", "isotope": "127I", "quadrupole_coupling_size_MHz": 30.6, "highest_NQR_line_MHz": 9.18}}}, "ground_state": {"method": "r²SCAN+rVV10", "program": "dft", "energy_above_hull_meV_per_atom": 11, "magnetic_order": "none"}, "notes_on_the_results": {"notes": ["By Löwdin's projections, I1's p orbital along the axis of Vzz holds 1.86 electrons, and the two across it 1.75 each on average; I2's p orbital along the axis of Vzz holds 1.75 electrons, and the two across it 1.79 each on average; I3's p orbital along the axis of Vzz holds 1.78 electrons, and the two across it 1.78 each on average. These counts move charge from anions to cations, so they compare only between sites with like neighbours, and to about 0.03 electron. In our tests an imbalance of under 0.2 electron followed the gradient poorly.", "Where the asymmetry is near 1, Vzz's sign and axis say little."]}, "run_times": {"this_property": ["r²SCAN+rVV10 single point with electric field gradients (10 atoms, 96 k-points): 13 s on 16 vCPUs (Intel Xeon).", "r²SCAN+rVV10 single point (10 atoms, 96 k-points): 15 s on 16 vCPUs (Intel Xeon).", "Together these used 7.5 vCPU-minutes."]}}